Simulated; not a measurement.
{"formula": "C32H30N2O8", "space_group": "P1", "property": "effective masses", "method": {"name": "r²SCAN+rVV10 without spin–orbit coupling or phonons, as the bare bands' conductivity masses, averaged over each edge's carriers at 300 K", "program": "The DFT code and BoltzTraP2 26.3.1"}, "notes": ["A carrier's mass is the harmonic mean over directions.", "The distance to the next band is the least at one k-point, among the states within 0.1 eV of the edge.", "A density-of-states mass gives the effective density of states at 300 K, and can lie under the conductivity mass where a band isn't parabolic.", "Values are capped at 50 mₑ. A heavier mass is only rough, and the interpolation's noise can make it far too light.", "Coordinates of k are in the reciprocal axes of the conventional cell.", "The remaining notes are on the crystal's structure and ground state.", "In a crystal of molecules, the gap in r²SCAN+rVV10 was typically 35 to 45% narrower than by G₀W₀ in our tests."], "structure": {"cell": {"a": 7.213, "b": 8.083, "c": 13, "alpha": 99.04, "beta": 100.08, "gamma": 110.02}, "sites": [["C", "1a", 0, 0, 0], ["C", "1a", -0.0042, 0.2483, 0.3503], ["C", "1a", 0.0058, 0.9895, 0.4124], ["C", "1a", 0.0628, 0.24, 0.7886], ["C", "1a", 0.0703, 0.3563, 0.4537], ["C", "1a", 0.0795, 0.0956, 0.5174], ["C", "1a", 0.1148, 0.28, 0.5393], ["C", "1a", 0.1522, 0.6042, 0.969], ["C", "1a", 0.2019, 0.403, 0.6529], ["C", "1a", 0.2106, 0.5504, 0.0617], ["C", "1a", 0.2302, 0.3029, 0.7388], ["C", "1a", 0.2933, 0.6735, 0.9109], ["C", "1a", 0.3874, 0.7198, 0.6348], ["C", "1a", 0.4012, 0.5553, 0.66], ["C", "1a", 0.4105, 0.2818, 0.7668], ["C", "1a", 0.4108, 0.5646, 0.0968], ["C", "1a", 0.4384, 0.0491, 0.2067], ["C", "1a", 0.4487, 0.9454, 0.28], ["C", "1a", 0.4625, 0.1687, 0.8386], ["C", "1a", 0.4713, 0.2321, 0.2429], ["C", "1a", 0.4723, 0.5065, 0.1968], ["C", "1a", 0.4929, 0.6872, 0.9453], ["C", "1a", 0.495, 0.0195, 0.3905], ["C", "1a", 0.5067, 0.9008, 0.4638], ["C", "1a", 0.5164, 0.3094, 0.3531], ["C", "1a", 0.5287, 0.2023, 0.4256], ["C", "1a", 0.5515, 0.633, 0.0379], ["C", "1a", 0.5566, 0.9834, 0.5835], ["C", "1a", 0.5778, 0.5278, 0.6877], ["C", "1a", 0.7867, 0.6425, 0.6822], ["C", "1a", 0.9291, 0.0905, 0.9175], ["C", "1a", 0.9637, 0.0652, 0.3271], ["H", "1a", 0.0304, 0.8848, 0.9621], ["H", "1a", -0.0046, 0.59, 0.9416], ["H", "1a", 0.0936, 0.4982, 0.467], ["H", "1a", 0.1106, 0.0323, 0.5826], ["H", "1a", 0.0927, 0.464, 0.6672], ["H", "1a", 0.1389, 0.0961, 0.0572], ["H", "1a", 0.1007, 0.4978, 0.1075], ["H", "1a", 0.2475, 0.7145, 0.8381], ["H", "1a", 0.3428, 0.0344, 0.8193], ["H", "1a", 0.4058, 0.9927, 0.1212], ["H", "1a", 0.3729, 0.5142, 0.2504], ["H", "1a", 0.4208, 0.8038, 0.2534], ["H", "1a", 0.4412, 0.0349, 0.6012], ["H", "1a", 0.4788, 0.2303, 0.9226], ["H", "1a", 0.5413, 0.4502, 0.3824], ["H", "1a", 0.5644, 0.2641, 0.5106], ["H", "1a", 0.6021, 0.7387, 0.8991], ["H", "1a", 0.6052, 0.1573, 0.8302], ["H", "1a", 0.6297, 0.5906, 0.2408], ["H", "1a", 0.7, 0.3546, 0.7452], ["H", "1a", 0.7073, 0.6436, 0.0652], ["H", "1a", 0.705, 0.0946, 0.6094], ["H", "1a", 0.7845, 0.6824, 0.606], ["H", "1a", 0.7905, -0.0004, 0.8571], ["H", "1a", 0.8523, 0.7676, 0.7453], ["H", "1a", 0.8871, 0.5686, 0.6922], ["H", "1a", 0.8844, 0.9536, 0.0441], ["H", "1a", 0.9026, 0.2085, 0.9545], ["H", "1a", 0.9065, 0.9865, 0.2449], ["H", "1a", 0.9831, 0.8473, 0.3977], ["O", "1a", 0.0906, 0.1493, 0.8634], ["O", "1a", 0.2277, 0.7429, 0.6117], ["O", "1a", 0.4554, 0.3221, 0.165], ["O", "1a", 0.4791, 0.7415, 0.4326], ["O", "1a", 0.5697, 0.8528, 0.6425], ["O", "1a", 0.8946, 0.2383, 0.1699], ["O", "1a", 0.9059, 0.2696, 0.7655], ["O", "1a", 0.9682, 0.491, 0.2838], ["N", "1a", 0.5693, 0.3779, 0.7275], ["N", "1a", 0.9494, 0.3317, 0.2621]], "relaxed_in": "r²SCAN+rVV10", "starting_structure": "a measured one from the Crystallography Open Database"}, "values": {"electron_mass_mₑ": "over 50", "electron_masses_by_direction_mₑ": {"at 6° from a": "over 50", "at 14° from b": "over 50", "normal to the ab plane": "over 50"}, "electron_density_of_states_mass_mₑ": 18, "effective_density_of_conduction_states_at_300_K_per_cm3": 1.9e+21, "conduction_bottom_at": "zone-boundary point k = (0.5, −0.5, 0)", "distance_to_the_next_conduction_band_eV": 0.82, "hole_mass_mₑ": 22, "hole_masses_by_direction_mₑ": {"at 10° from [1−10]": 11, "at 17° from [110]": 26, "at 3° from the normal to the ab plane": "over 50"}, "hole_density_of_states_mass_mₑ": 9.7, "effective_density_of_valence_states_at_300_K_per_cm3": 7.6e+20, "valence_top_at": "zone-boundary point k = (0.5, −0.5, 0)", "distance_to_the_next_valence_band_eV": 0.29}, "ground_state": {"method": "r²SCAN+rVV10", "program": "dft", "energy_above_hull_meV_per_atom": 245, "magnetic_order": "none"}, "notes_on_the_results": {"notes": ["Electrons, whose edge lies at the zone-boundary point k = (0.5, −0.5, 0): 64 mₑ at 6° from a, 210 at 14° from b and 6700 normal to the ab plane, with a harmonic mean of 150. Their density-of-states mass, with all bands and valleys, is 18.1 mₑ. At the edge's own wavevector, the next band lies 0.84 eV higher. Among the states within 0.1 eV of the edge, that vertical distance falls to about 0.82 eV.", "Holes, whose edge lies at the zone-boundary point k = (0.5, −0.5, 0): 11.2 mₑ at 10° from [1−10], 25.6 at 17° from [110] and 190 at 3° from the normal to the ab plane, with a harmonic mean of 22.5. Their density-of-states mass, with all bands and valleys, is 9.74 mₑ. At the edge's own wavevector, the next band lies 0.39 eV lower. Among the states within 0.1 eV of the edge, that vertical distance falls to about 0.29 eV.", "The remaining notes are on the crystal's structure and ground state.", "Its volume ends 6% smaller than in the measured structure from which it began. The calculation leaves out thermal and zero-point expansion."], "on_the_method": {"known_error": "We have no test on crystals of molecules or on bands as narrow as its electrons' and holes', whose masses depend strongly on the functional, and whose real carriers often hop as small polarons."}}, "run_times": {"this_property": ["r²SCAN+rVV10 single point with band energies, 5 runs (72 atoms, 18 k-points): from 21 s (bands at 1 k-point) to 3.8 min (bands at 320 k-points) on 16 vCPUs, summing to 7.9 min.", "BoltzTraP2, band interpolation and Boltzmann transport (72 atoms, 3 bands, 46 irreducible k-points): 4 s on 4 vCPUs (AMD EPYC).", "Together these used 2.1 vCPU-hours."]}}